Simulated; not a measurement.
{"formula": "CoAsO4", "space_group": "I4_1md", "property": "piezoelectric response", "method": {"name": "r²SCAN+U (U = 2.3 eV on Co), from the Berry phases and stresses of strained cells, the Born charges and the vibrations at Γ, at 0 K", "program": "dft", "known_error": "In our tests of r²SCAN on three crystals like wurtzite, d₃₃ was 2 to 20% from the measured one, and a soft crystal's coefficients, or those whose electrons' and atoms' parts largely cancel, can be much further off."}, "notes": ["The coefficients are the independent ones of one domain, in Voigt's notation, with x along a and y in the plane of a and b. e is for a held strain, and d for a free crystal. Both change sign in the inverted crystal.", "The remaining notes are on the crystal's structure and ground state.", "In a compound of low-spin Fe, Co or Ni without moments, the gap in r²SCAN+U can be too wide as well as too narrow."], "caution": "Some of these results are doubtful; see the notes after them.", "structure": {"cell": {"a": 6.149, "c": 5.677}, "sites": [["Co", "4a", 0, 0, 0], ["As", "4a", 0, 0, 0.4877], ["O", "8b", 0, 0.1908, 0.7369], ["O", "8b", 0, 0.1927, 0.2533]], "relaxed_in": "r²SCAN+U (U = 2.3 eV on Co)", "starting_structure": "a calculated one from the Alexandria database"}, "values": {"largest_longitudinal_e_C_per_m2": 0.29, "largest_longitudinal_d_pC_per_N": 0.8, "largest_shear_d_pC_per_N": 2.2, "size_of_hydrostatic_d_pC_per_N": 0.1, "largest_longitudinal_g_mV_m_per_N": 7.1, "largest_thickness_coupling_k2_percent": 0.2, "largest_shear_thickness_coupling_k2_percent": 0.6, "largest_clamped_film_e31f_C_per_m2": 0.4, "largest_harvesting_figure_GPa": 1.3, "e_C_per_m2": {"e15": -0.38, "e31": 0.03, "e33": -0.06}, "d_pC_per_N": {"d15": -2.2, "d31": 0.1, "d33": -0.1}, "elastic_constants_GPa": {"C11": 529, "C12": 5.1, "C13": 146, "C33": 626, "C44": 173, "C66": 24.2}}, "ground_state": {"method": "r²SCAN+U", "program": "dft", "energy_above_hull_meV_per_atom": 29, "magnetic_order": "none"}, "notes_on_the_results": {"notes": ["The longitudinal e is largest in size along any direction 53° from c, at −0.29 C/m². Of that, +0.01 comes from the electrons with the atoms held, and −0.30 from the atoms' shifts, to which the vibration at 214 cm⁻¹ (43% O, 33% As and 25% Co, by kinetic energy) gives −0.20.", "A plate's most nearly longitudinal thickness vibration has a coupling k² of up to 0.2%, with the plate's normal along (x, y, z) = (0.63, 0.63, 0.45). Along it, the static permittivity with the cell held is 14.4, and the stiffness against stretching is 369 GPa. A shear thickness vibration's k² is up to 0.6%, with the normal along any direction normal to c. Its motion is along (x, y, z) = (0.00, 0.00, 1.00) if the normal lies along x, with an e of 0.38 C/m² in size and a stiffness at zero field of 173 GPa. The static permittivity along that normal is 15.4.", "In a film that its substrate holds in the plane, the transverse coefficient e₃₁,f, which is the charge on its faces for a stretch in the plane, is up to 0.40 C/m² in size, with the film's normal along (x, y, z) = (0.84, 0.00, 0.54). With that normal, e₃₁,f is +0.40 C/m² for a stretch along (x, y, z) = (−0.54, 0.00, 0.84), against +0.09 for one across that. Of the +0.40, 0.00 comes from the electrons with the atoms held, and +0.40 from the atoms' shifts, to which the vibration at 214 cm⁻¹ (43% O, 33% As and 25% Co, by kinetic energy) gives +0.29. The harvesting figure e₃₁,f²/ε is up to 1.3 GPa, with the normal along (x, y, z) = (0.82, 0.00, 0.57), where the film's relative permittivity is 13.8.", "In size, the largest longitudinal d is 0.8 pC/N, along any direction 53° from c. The largest voltage coefficient g of a plate with electrodes on its faces, which is d over the free crystal's permittivity, both along its normal, is 7.1 mV m/N, along any direction 49° from c. The largest shear coefficient of any cut is 2.2 pC/N in size, with the field along any direction normal to c, and the shear in a plane that contains the field. The hydrostatic coefficient, which is the polarisation that an equal pressure on all sides gives, is 0.1 pC/N in size. For a field along the polar axis, in whichever sense gives the larger result, the least of the three principal strain coefficients is −0.1 pC/N. That is no further from zero than its error of 0.8 pC/N, so its sign isn't settled.", "The remaining notes are on the crystal's structure and ground state.", "Learned potentials relaxed some other structures of this formula and put them higher, and DFT didn't calculate them, so one may still be lower."]}, "run_times": {"this_property": ["r²SCAN+U DFPT Γ-point phonons, permittivity and Born charges with their ground state (12 atoms, 144 k-points, further k-points of its own for the field's response): 29 s on 16 vCPUs (AMD EPYC).", "r²SCAN+U single point with Berry-phase polarisation, 5 runs (12 atoms, 5×5×5 k-mesh): 9 to 14 s each on 4 vCPUs (AMD EPYC), summing to 61 s.", "Together these used 12 vCPU-minutes."]}}